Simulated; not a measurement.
{"formula": "Pb5Ge3O11", "space_group": "P3", "property": "refractive index and optical absorption", "method": {"name": "r²SCAN by independent particles, moved to HSE06's gap, without excitons, local fields, phonons or spin–orbit coupling", "program": "dft", "known_error": "In our tests on 54 crystals with direct gaps over 1.2 eV, it missed the refractive index measured below the gap by 3% on average, while Abbe numbers were about a quarter too high, and absorption near the edge was often only half the measured."}, "notes": ["If p, d or f levels of Pb form a band edge, spin–orbit coupling mixes them, which can brighten a weak or forbidden transition, though not one that parity forbids, and can shrink the spread between polarisations.", "The onsets share the error of HSE06's gap. In our tests on 31 oxides and halides of Zn, Cd, Ga, In, Ge, Sn or Sb, HSE06's gap was nearly always narrower than the measured one, by 0.55 eV on average.", "The remaining notes are on the crystal's structure and ground state.", "The gap in r²SCAN is typically 20 to 30% too narrow, by our tests.", "With spin–orbit coupling a gap in r²SCAN is usually too narrow, so it needn't be nearer the real one than the gap without."], "caution": "Some of these results are doubtful; see the notes after them.", "structure": {"cell": {"a": 10.283, "c": 10.727}, "sites": [["Pb", "1a", 0, 0, 0], ["Pb", "1a", 0, 0, 0.3275], ["Pb", "1a", 0, 0, 0.6495], ["Pb", "1b", "1/3", "2/3", 0.3256], ["Pb", "1b", "1/3", "2/3", 0.6676], ["Pb", "1b", "1/3", "2/3", 0.9912], ["Pb", "3d", 0.3965, 0.0599, 0.5103], ["Pb", "3d", 0.408, 0.0804, 0.1437], ["Pb", "3d", 0.4119, 0.3394, 0.8488], ["Ge", "3d", 0.0556, 0.7165, 0.1695], ["Ge", "3d", 0.0529, 0.3274, 0.8325], ["Ge", "3d", 0.0645, 0.7091, 0.4728], ["O", "3d", 0.023, 0.6235, 0.3193], ["O", "3d", 0.0837, 0.8319, 0.8683], ["O", "3d", 0.1522, 0.5252, 0.8315], ["O", "3d", 0.1678, 0.4183, 0.1575], ["O", "3d", 0.1684, 0.1649, 0.4898], ["O", "3d", 0.1922, 0.1441, 0.1606], ["O", "3d", 0.1948, 0.4587, 0.4748], ["O", "3d", 0.2872, 0.0376, 0.6911], ["O", "3d", 0.3559, 0.094, 0.943], ["O", "3d", 0.4296, 0.4208, 0.0603], ["O", "3d", 0.4339, 0.4288, 0.5833]], "relaxed_in": "r²SCAN", "starting_structure": "a measured one from the Crystallography Open Database"}, "values": {"refractive_index_at_long_wavelengths": 2.05, "electronic_permittivity": 4.19, "refractive_index_at_589_nm": 2.11, "refractive_index_at_589_nm_by_polarisation": {"across c": 2.11, "along c": 2.12}, "birefringence_at_long_wavelengths": 0.012, "birefringence_at_589_nm": 0.013, "abbe_number": 21, "onset_of_direct_absorption_at_1_per_μm_eV": 3.59, "onset_above_band_gap_eV": 0.06, "onset_of_direct_absorption_at_10_per_μm_eV": 4.6, "direct_absorption_at_589_nm_per_μm": 0, "efficiency_of_an_ideal_solar_cell_0.5_μm_thick_by_direct_absorption_percent": 0.7}, "measured": ["Measured: refractive index 2.142 (mean index).", "Measured: refractive index 2.116 (single crystal, at 633 nm, in the basal plane).", "Measured: refractive index 2.12 (at 632.8 nm, in the basal plane)."], "ground_state": {"method": "r²SCAN", "program": "dft", "energy_above_hull_meV_per_atom": 0, "magnetic_order": "none"}, "notes_on_the_results": {"notes": ["Every transition is moved up by 0.69 eV, which makes the least direct gap 3.59 eV, as in HSE06. The band gap in HSE06 is 3.53 eV, and without phonons nothing is absorbed between the two.", "The transition across r²SCAN's least direct gap, at L, is weak: its Kane energy 2|p|²/m is 0.09 eV, as a mean over polarisations (0.14 across c and 0.01 along c). The first transition at that point whose mean Kane energy is 1 eV or more lies 1.39 eV higher.", "Some polarisation reaches 1 per μm at 3.59 eV, and at 4.17 eV all of them do, a spread of 0.59 eV. By axis, it is first reached at 3.59 eV across c and 4.17 eV along c. In between, the strongest absorption falls back to 1.3 per μm, at 3.84 eV.", "Up to 11 eV, the mean ε₂, smoothed by 0.1 eV, has a peak of 5.4 at 6.6 eV.", "Spin–orbit coupling, which is left out, narrows the least direct gap by 0.16 eV, and may move the onsets by as much.", "The remaining notes are on the crystal's structure and ground state.", "The ground state's band edges weren't searched for again with spin–orbit coupling, so its gap with that may be too wide."]}, "run_times": {"this_property": ["HSE06 single point with band energies, 2 runs (57 atoms, 9 k-points): 73 s (bands at 1 k-point) and 2.4 min (bands at 3 k-points) on 32 vCPUs (Intel Xeon).", "r²SCAN single point with independent-particle optics (57 atoms, 18 k-points, 463 bands, k·p interpolation between the k-points): 2.1 min on 16 vCPUs (Intel Xeon).", "r²SCAN single point with independent-particle optics (57 atoms, 18 k-points, 1 k-point for the optics, 96 empty bands): 30 s on 16 vCPUs (AMD EPYC).", "Together these used 2.6 vCPU-hours."]}}